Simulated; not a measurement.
{"formula": "Sr2Ru3O10", "space_group": "P-1", "property": "a calculation that gave no result", "of": {"calculation": "a search for hops in a learned potential", "settings": {"ion": "O", "by": "vacancy"}}, "method": {"name": "a search for hops in a learned potential, for the crystal as relaxed in r²SCAN", "program": "UPET 0.3.1, and the DFT code"}, "notes": ["The remaining notes are on the crystal's structure and ground state.", "r²SCAN can choose the wrong magnetic order, or give one to a crystal that really has none."], "caution": "The crystal's structure or ground state is in some doubt; see the notes after the results.", "structure": {"cell": {"a": 5.873, "b": 6.189, "c": 6.404, "alpha": 75.55, "beta": 89.76, "gamma": 62.93}, "sites": [["Sr", "2i", 0.3212, 0.3408, 0.8521], ["Ru", "1a", 0, 0, 0], ["Ru", "2i", 0.2526, 0.9963, 0.5001], ["O", "2i", 0.111, 0.7606, 0.5565], ["O", "2i", 0.1432, 0.6638, 0.0792], ["O", "2i", 0.2589, 0.9995, 0.1971], ["O", "2i", 0.2712, 0.9742, 0.8085], ["O", "2i", 0.3811, 0.2419, 0.4622]], "relaxed_in": "r²SCAN", "starting_structure": "a calculated one from the Materials Project"}, "ground_state": {"method": "r²SCAN", "program": "dft", "energy_above_hull_meV_per_atom": 80, "magnetic_order": "antiferromagnetic"}, "notes_on_the_results": {"notes": ["No barrier is given for O by vacancies, since the search in the learned potential failed to reach the saddle of a hop that may decide the barrier. So DFT had no sound path to calculate. The search ran in the learned potential PET-OMat, in a supercell of 60 atoms that repeats every 8.7 Å, with the crystal's lattice held. The vacancy and its saddles were then relaxed again in a cell of 300 atoms (16.2 Å), whose energies are given. The potential has no notion of charge. In PET-OMat the perfect supercell is slightly unstable: relaxed from small random shifts, its atoms end up to 0.36 Å from their sites, and its energy falls by 3.7 meV per atom, or 0.22 eV in all. The hops are those of the distorted supercell, with one of each kind standing for the rest. The vacancy is lowest at O2. It is 0.07 eV higher at O3; 0.16 eV higher when split, with one O between two empty sites, O2 and O3, that lie 2.60 Å apart (that O has 1 Ru at 1.79 Å and 2 Sr at 2.54 Å); 0.29 eV higher when spread out, with 2 O atoms off their sites in place of 3, whose sites span 5.04 Å; and 0.30 eV higher at O5. A plain vacancy at O1 or O4 isn't stable. Energies are counted from the vacancy's lowest form. The vacancy's lowest hops are one from O2 to O3, of 2.72 Å, with its saddle at 0.25 eV (0.47 in the smaller cell); one from the split form on O2/O3 to the split form on O2/O3, in which 3 atoms move, but not in step, by 2.72, 1.86 and 0.91 Å, at 0.25 eV (0.45 in the smaller cell); one from O2 to the split form on O2/O3, in which 2 atoms move together, by 2.72 and 0.91 Å, at 0.25 eV (0.48 in the smaller cell); one from O2 to the split form on O2/O3, of 1.86 Å, at 0.26 eV; one from O2 to O2, in which 2 atoms move, but not in step, by 2.70 and 2.63 Å, at 0.39 eV in the smaller cell. A saddle that is given only for the smaller cell couldn't be followed into the larger. Of 80 candidate hops, 40 were followed to a saddle. As the potential relaxes them, without DFT, the hops that it followed to a saddle cross the crystal along c at 0.72 eV, which fails a check and may be far off. That figure doesn't count as a value. Halfway along, and roughly relaxed by the potential in the smaller cell, 4 hops whose saddles weren't reached lie at 0.03 eV (though its saddle is probably over 0.51), 0.29 eV, 0.32 eV (though its saddle is probably over 0.51) and 0.50 eV. The search broke down there, so that is no result. Every barrier, place, length and energy here, but the perfect crystal's, comes from structures that the learned potential relaxed and DFT didn't. Fixed settings of the search for hops, unless a run says otherwise: BFGS relaxes the defect's forms to 0.015 eV/Å or for 150 steps, whichever comes first. Each hop is first relaxed halfway along, in up to 5 of the roomiest ways past the atoms in between. Only hops that may bear on a barrier, and a few more, get a band, by one of those ways. Another way gets one only if its middle lies below that band's top, so a lower way can be missed. A band starts with 5 to 9 images between its ends, and has springs of 1 eV/Å² and the improved tangent. FIRE moves it to 0.3 eV/Å or for 25 steps, and then, with its top image climbing and looser limits for the others, to 0.04 eV/Å or for 80 steps. A band that passes a resting place is split there. A top image that hasn't settled is then moved on its own, by BFGS. A hop is given up if its ends relax to other places, if over 0.12 eV/Å is left on its top image, or if an atom jumps over 2.2 Å between images. In a larger cell BFGS relaxes each form and saddle to 0.01 eV/Å or for 110 steps, with a saddle kept from moving along its band. Any band still running 120 minutes into the search is stopped, and so is any relaxation at 180 minutes. Within one search, any second potential only recalculates the energies, with no atom moved, and its figures aren't given here.", "The remaining notes are on the crystal's structure and ground state.", "The crystal's relaxation began in space group C2/m with 15 atoms in the primitive cell, and didn't keep that symmetry.", "Without a U, the gap in r²SCAN of a compound with moments on an open d shell can be several times too narrow.", "The ground state leaves out spin–orbit coupling, which is strong on Ru, and can change or remove the moments, and with them the order and any gap."]}, "run_times": {"this_calculation": ["The learned potential PET-OMat, relaxations and nudged elastic bands for a vacancy's hops, then single points of the smaller cell in MACE-MPA-0 (59 atoms, at least 40 paths, minima and saddles relaxed again with 299 atoms): 95 min on 16 vCPUs (AMD EPYC)."]}}